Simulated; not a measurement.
{"formula": "LiVSeS", "space_group": "P6_3mc", "property": "magnetic ground state among collinear orders", "method": {"name": "r²SCAN", "program": "dft", "known_error": "On insulators without a U in our tests, it told rightly whether a magnet has a net moment or is an antiferromagnet in 124 of 135, missed measured ordered moments by 0.4 μB on average, and gave an order to 9 of 22 that really have none. Its competing phases and elements may have used any of our builds. Put on one zero, their energies agreed within 0.13 meV per atom in nine of ten, but about one magnetic run in fifty ended in another state."}, "notes": ["The moments are spins alone, and a site's is that within a sphere whose radius is about 0.4 of its atom's shortest bond."], "caution": "Some of these results are doubtful; see the notes after them.", "structure": {"cell": {"a": 3.407, "c": 13.024}, "sites": [["Li", "2a", 0, 0, 0], ["V", "2a", 0, 0, 0.2337], ["Se", "2b", "1/3", "2/3", 0.3561], ["S", "2b", "1/3", "2/3", 0.1233]], "relaxed_in": "r²SCAN", "starting_structure": "a calculated one from the Open Quantum Materials Database"}, "values": {"magnetic_order": "antiferromagnetic", "kind_of_order_is_decided_in_this_method": true, "net_moment_μB_per_formula_unit": 0.0, "site_moments_μB": {"V": [1.42, -1.42], "Se": [0.03, -0.03]}, "list_of_orders": [{"order": "the ground state's order (spins opposed in 2/3 of the V–V pairs at 3.41 Å, 1/3 at 5.90 Å and all at 6.51 Å)", "energy_meV_per_magnetic_atom": -311}, {"order": "spins opposed in 2/3 of the V–V pairs at 3.41 Å, 2/3 at 5.90 Å and none at 6.51 Å", "energy_meV_per_magnetic_atom": -279}, {"order": "spins opposed in 2/3 of the V–V pairs at 3.41 Å, 2/3 at 5.90 Å and all at 6.51 Å", "energy_meV_per_magnetic_atom": -278}, {"order": "parallel spins (1.8 μB on V)", "energy_meV_per_magnetic_atom": 0}]}, "ground_state": {"method": "r²SCAN", "program": "dft", "energy_above_hull_meV_per_atom": 55}, "notes_on_the_results": {"notes": ["By their coarse meshes of k-points, the list's energies can be several meV off.", "Spins are opposed in 2/3 of the V–V pairs at 3.41 Å.", "This is the lowest state found from 17 collinear starts. The list's distances and energies, per V, are from rougher runs with fewer k-points, on one structure close to the final one. With the two compared states relaxed and with the full k-points, this state lies 142 meV per V below the state without moments. The list leaves out further states, from +4.7 up. In the list, the state at 0 is a metal.", "By our own fit to the orders' energies, the V–V pairs at 3.41 Å favour opposed spins, yet this order has 1/3 of them parallel. So a non-collinear order, which this search leaves out, is likely to be lower.", "In its magnetic order, a distortion shifts atoms by up to 0.01 Å, which is averaged out in the structure that is given.", "Without a U, the gap in r²SCAN of a compound with moments on an open d shell can be several times too narrow."]}}